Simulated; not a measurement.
{"series": "Defects between the atoms in AlSb, at a charge of +2, as scatterers of heat", "what_changes": "the guest", "about": "These values are gathered from the members' own records, and the series may have further members that aren't given here. A pair of members is compared in the methods that have both. The methods disagree on it if two put it in opposite orders, each by more than any stated margin, and it's otherwise too close to tell if one is within that margin. Signs are counted likewise. A percentage is null where the mean size is within the margin. Agreement between methods doesn't show that they're right.", "quantities": [{"quantity": "the thermal resistivity that 1e20 defects per cm³ add at 300 K, in m K/kW", "methods_and_checks": ["Each value is from VASP's force constants in that method, our T-matrix for one defect, and phono3py's Boltzmann equation, with our own sum over the three lowest branches. HSE06 and PBEsol take part of their force constants from r²SCAN, so the three aren't independent. Scattering by free carriers is left out, and for dopants that give them the measured added resistivity is typically four times r²SCAN's. For other impurities r²SCAN's is typically off by a factor of 1.6, either way. Both missed our pass mark of 1.5. Defects nearly always lower the conductivity, so the tally of signs says little here."]}, {"quantity": "the fall in the conductivity, as a mean over directions, at 300 K with 1e20 defects per cm³, in per cent", "methods_and_checks": ["Each value is from VASP's force constants in that method, our T-matrix for one defect, and phono3py's Boltzmann equation, with our own sum over the three lowest branches. HSE06 and PBEsol take part of their force constants from r²SCAN, so the three aren't independent. Scattering by free carriers is left out, and for dopants that give them the measured added resistivity is typically four times r²SCAN's. For other impurities r²SCAN's is typically off by a factor of 1.6, either way. Both missed our pass mark of 1.5. Defects nearly always lower the conductivity, so the tally of signs says little here."]}]}